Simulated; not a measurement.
{"formula": "LiCeOSe", "space_group": "P4/nmm", "property": "effective masses", "method": {"name": "r²SCAN without spin–orbit coupling or phonons, as the bare bands' conductivity masses, averaged over each edge's carriers at 300 K", "program": "The DFT code and BoltzTraP2 26.3.1"}, "notes": ["A carrier's mass is the harmonic mean over directions.", "The distance to the next band is the least at one k-point, among the states within 0.1 eV of the edge.", "The masses are averaged over magnetic domains.", "The moments are held in their order, which a real crystal may have lost at 300 K. Another order, even of nearly the same energy, can halve or double a heavy mass.", "Values are capped at 50 mₑ. A heavier mass is only rough, and the interpolation's noise can make it far too light.", "The remaining notes are on the crystal's structure and ground state.", "r²SCAN leaves the 4f electron of trivalent Ce at the Fermi level, which can make an insulator a metal. A partly filled 4f shell has several states in r²SCAN, and a calculation can end in one that is up to 0.1 eV per atom above the lowest.", "Beside the open 4f shell of trivalent Ce, Eu or Yb, the gap in r²SCAN usually opens at the 4f levels, and was 4 to 8 times too narrow in our tests on five oxides.", "r²SCAN can choose the wrong magnetic order, or give one to a crystal that really has none."], "caution": "Some of these results are doubtful; see the notes after them.", "values": {"electron_mass_mₑ": 4.3, "electron_masses_by_direction_mₑ": {"in the ab plane": 3.0, "along c": "over 50"}, "electron_density_of_states_mass_mₑ": 5.2, "effective_density_of_conduction_states_at_300_K_per_cm3": 3e+20, "distance_to_the_next_conduction_band_of_its_spin_eV": 0.0, "hole_mass_mₑ": "over 50", "hole_masses_by_direction_mₑ": {"in the ab plane": "over 50", "along c": "over 50"}, "hole_density_of_states_mass_mₑ": 20, "effective_density_of_valence_states_at_300_K_per_cm3": 2.2e+21, "distance_to_the_next_valence_band_of_its_spin_eV": 0.0}, "structure": {"origin_choice": 2, "cell": {"a": 4.055, "c": 9.016}, "sites": [["Li", "2a", 0.75, 0.25, 0], ["Ce", "2c", 0.25, 0.25, 0.3672], ["O", "2b", 0.75, 0.25, 0.5], ["Se", "2c", 0.25, 0.25, 0.8282]], "relaxed_in": "r²SCAN", "starting_structure": "a calculated one from the Open Quantum Materials Database"}, "ground_state": {"method": "r²SCAN", "program": "dft", "energy_above_hull_meV_per_atom": 0, "magnetic_order": "antiferromagnetic", "kind_of_order_is_decided_in_this_method": false}, "notes_on_the_results": {"notes": ["Electrons: 2.95 mₑ in the ab plane and 76 along c, with a harmonic mean of 4.34. Their density-of-states mass, with all bands and valleys, is 5.24 mₑ. At the edge's own wavevector, the next band of its spin lies 0.09 eV higher. Among the states within 0.1 eV of the edge, that vertical distance falls to zero.", "Holes: 66 mₑ in the ab plane and 79 along c, with a harmonic mean of 70. Their density-of-states mass, with all bands and valleys, is 19.7 mₑ. At the edge's own wavevector, the next band of its spin lies 0.16 eV lower. Among the states within 0.1 eV of the edge, that vertical distance falls to zero.", "The gap of these bands, 0.69 eV, is well under HSE06's, 2.94, so their edges may be other states than the real ones, or have other shapes.", "The conduction band may be cerium's 4f, which r²SCAN misplaces.", "The magnetic cell is twice as large as the crystal's primitive cell. That folds the bands, so the next band can be the same one, brought from another wavevector.", "The remaining notes are on the crystal's structure and ground state.", "The magnetic order is undecided, since the states that were compared may fill their orbitals differently.", "In its magnetic order, a distortion shifts atoms by up to 0.01 Å, which is averaged out in the structure that is given."], "on_the_method": {"known_error": "We have no test on magnets or on bands as narrow as its electrons' and holes', whose masses depend strongly on the functional, and whose real carriers often hop as small polarons."}}, "run_times": {"this_property": ["r²SCAN single point with band energies, 5 runs (16 atoms, 126 k-points, spin-polarised): from 3.0 min (bands at 320 k-points) to 4.8 min (bands at 180 k-points) on 16 vCPUs, summing to 18 min.", "BoltzTraP2, band interpolation and Boltzmann transport (16 atoms, 18 bands, 306 irreducible k-points): 7 s on 4 vCPUs (Intel Xeon).", "Together these used 4.8 vCPU-hours."]}}